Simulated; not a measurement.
{"formula": "Sr5As2P6", "space_group": "C2/m", "property": "band gap under pressure", "method": {"name": "r²SCAN+rVV10, from cells of slightly less and more volume with the shape and atoms relaxed, at 0 K", "program": "dft", "known_error": "In our tests of r²SCAN on nine mostly stiff crystals without moments, the gap's dE/d ln V was on average 1.0 eV from the measured one and its dE/dP 7 meV per GPa, though a soft crystal's error per GPa can be many times that."}, "notes": ["The remaining notes are on the crystal's structure and ground state.", "The gap in r²SCAN+rVV10 is typically 20 to 30% too narrow, by our tests."], "structure": {"cell": {"a": 7.299, "b": 12.474, "c": 7.862, "beta": 107.91}, "sites": [["Sr", "2a", 0, 0, 0], ["Sr", "4g", 0, 0.3209, 0], ["Sr", "4h", 0, 0.1686, 0.5], ["As", "4i", 0.2811, 0, 0.7417], ["P", "4i", 0.4426, 0, 0.3401], ["P", "8j", 0.225, 0.3533, 0.7351]], "relaxed_in": "r²SCAN+rVV10", "starting_structure": "a calculated one, made by putting other elements into a structure from the Materials Project or the Crystallography Open Database and relaxing it with the learned potential PET-OMat"}, "values": {"gap_slope_with_pressure_meV_per_GPa": 63.7, "gap_slope_with_log_volume_eV": -3.15, "least_direct_gap_slope_with_log_volume_eV": 1.24, "hydrostatic_bulk_modulus_GPa": 49.4}, "ground_state": {"method": "r²SCAN+rVV10", "program": "dft", "energy_above_hull_meV_per_atom": 12, "band_gap_eV": 1.29, "magnetic_order": "none"}, "notes_on_the_results": {"notes": ["With 2% less and more volume (steps of 0.02 in ln V), and the shape and atoms relaxed, the pressure changes by +1.04 and −0.94 GPa, which is a bulk modulus of 49.4 GPa. Each 1% of volume changes a by 0.33%, b by 0.32% and c by 0.36%, and the angles too.", "The r²SCAN+rVV10 gap changes by +63 meV when squeezed and by −63 meV when stretched, so dE/d ln V is −3.15 eV and dE/dP is 63.7 meV per GPa.", "The least direct gap changes by −25 meV when squeezed and by +24 meV when stretched, so its dE/d ln V is 1.24 eV and its dE/dP is −25.0 meV per GPa."]}, "run_times": {"this_property": ["r²SCAN+rVV10 relaxation in a fixed cell, 7 runs (13 atoms, 5×5×5 k-mesh): from 13 s (2 steps) to 28 s (6 steps) on 16 vCPUs (AMD EPYC), summing to 2.4 min.", "r²SCAN+rVV10 single point with band energies, 3 runs (13 atoms, 30 k-points, bands at 60 k-points): 9 to 13 s each on 16 vCPUs (AMD EPYC), summing to 33 s.", "Together these used 46 vCPU-minutes."]}}